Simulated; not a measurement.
{"formula": "InGaP2", "space_group": "P-4m2", "property": "point defect", "of": {"defect": "Mg on Ga's site"}, "method": {"name": "HSE06 supercell at one k-point, with the atoms relaxed from where r²SCAN left them after a search in PBEsol, and corrected for its size, with r²SCAN's changes of energy in a larger supercell of 96 atoms", "program": "VASP 6.6.1, with our DFT code for the band gap and the permittivities, and pydefect 0.10.1 for the correction", "known_error": "Only two deep acceptors' levels were checked, which were 0.06 and 0.13 eV deeper than measured; those tests had no larger supercell and no relaxation in the hybrid."}, "notes": ["Charges from +1 to −1 were calculated, in a supercell of 48 atoms whose images lie 10.6 Å apart. There, at one mean-value k-point, away from Γ, VASP relaxed seven defect structures with PBEsol, and then, with r²SCAN, the best at each charge that the defect held. A relaxation stops, often at its first step in the second functional, once it is predicted to gain under 4 meV more in the first or 8 meV in the second, and that gain is counted. One that runs out of steps may have up to 50 meV left. The size correction (after Kumagai and Oba) uses a static permittivity of 12.2 to 12.3 by axis.", "Only the nearest neighbours are listed, so longer bonds may be left out.", "The remaining notes are on the crystal's structure and ground state.", "The gap in r²SCAN is typically 20 to 30% too narrow, by our tests."], "caution": "Some of these results are doubtful; see the notes after them.", "structure": {"cell": {"a": 4.002, "c": 5.718}, "sites": [["In", "1a", 0, 0, 0], ["Ga", "1c", 0.5, 0.5, 0.5], ["P", "2g", 0, 0.5, 0.2714]], "relaxed_in": "r²SCAN", "starting_structure": "an ordered model of a disordered alloy, made by putting other elements into a structure from the Materials Project or the Crystallography Open Database and relaxing it with the learned potential PET-OMat"}, "values": {"host_band_gap_eV": 1.76, "stable_charges": [0, -1], "transition_levels": [{"charges": "0/-1", "above_valence_band_eV": null, "below_conduction_band_eV": null}]}, "ground_state": {"method": "r²SCAN", "program": "our DFT code", "energy_above_hull_meV_per_atom": 29, "magnetic_order": "none"}, "notes_on_the_results": {"notes": ["VASP then relaxed the perfect cell and two of the defect's structures in HSE06, on the same lattice. The perfect cell's atoms moved by up to 0.01 Å, which gained 0.00 eV, and the defect's structures were given the same moves beforehand. The valence-band top is the perfect cell's highest level, moved by r²SCAN's step from its k-point to the true top. The gap of 1.76 eV is HSE06's by our DFT code on r²SCAN's structure, plus the 0.01 eV by which relaxing widened it at the cell's k-point.", "A carrier is widely spread in the hybrid. In so small a cell its exchange with itself and the size correction then make its level too deep, so that isn't settled. In our tests such acceptors came out 0.15 to 0.35 eV deeper than measured.", "With r²SCAN, VASP also relaxed the states that are stable or nearly so in a larger supercell, of 96 atoms whose images lie 14.0 Å apart, and corrected them likewise. That changed their energies by −0.24 eV at 0 and −0.01 eV at −1. HSE06 wasn't run in that cell, and its energies at those charges are given the same changes.", "As the Fermi level rises through the gap, the defect's charge goes from 0 to −1. (0/−1) isn't settled, and came out 0.17 eV above the valence-band top and 1.59 eV below the conduction-band bottom. No positive state was found to be stable in the gap.", "Counting from the valence-band top, the study from r²SCAN's energies, in HSE06's gap of 1.75 eV on r²SCAN's structure, has (0/−1) shallow, about 0.038 eV from the valence-band top by a hydrogen-like model.", "At a charge of −1, it has 4 P at 2.50 Å, where Ga had 4 P at 2.39 Å. At a charge of 0, with one unpaired electron and 64% of the atoms' spin on seven P, it has 4 P at 2.49 to 2.53 Å, where Ga had 4 P at 2.39 Å.", "The defect's own relaxation in HSE06 gained 0.01 eV at 0 and 0.00 eV at −1. At a charge of 0 a carrier has a wide orbital, which in so small a cell gains up to 0.12 eV too much by exchange with itself, so it may be bound that much less.", "The following capture's numbers are only for information, and aren't settled, since its level isn't. At a charge of 0 the defect can capture an electron from the conduction-band bottom, which frees 1.59 eV. The atoms then move, by 0.9 amu^½ Å in mass-weighted distance, and give 0.10 eV to phonons, so the emission peaks at 1.49 eV. Of that relaxation, 0.04 eV is the correction for the cell's size, mostly for the ions' polarisation beyond it. The motion and its forces are only those within the cell. They relax too little within the cell for the phonons' energy to be told from noise, but by a classical estimate the band is 0.17 eV wide at half its height at 300 K. As it came, that energy is 33 meV, for a Huang–Rhys factor of 3.1, which is only for information. The two states' parabolas cross 5.4 eV up, which is the classical barrier to capture without light. Any error in HSE06's gap passes into these energies.", "The remaining notes are on the crystal's structure and ground state.", "Another structure of this formula, one from Alexandria in space group I-42d, lies 17 meV per atom below the crystal."]}, "run_times": {"this_property": ["Our DFT code, r²SCAN single point (4 atoms, 96 k-points): 8 s on 4 vCPUs (Intel Xeon Platinum 8488C).", "Our DFT code, HSE06 single point with band energies (4 atoms, 245 k-points, bands at 1 k-point): 27 s on 16 vCPUs (AMD EPYC).", "Our DFT code, r²SCAN single point with band energies (4 atoms, 245 k-points, bands at 4 k-points): 6 s on 4 vCPUs (AMD EPYC).", "Our DFT code, r²SCAN DFPT Γ-point phonons, permittivity and Born charges with their ground state (4 atoms, 256 k-points, 864-point k-mesh for the density and further k-points of its own for the field's response): 58 s on 4 vCPUs (Intel Xeon 6975P-C).", "pydefect, finite-size charge corrections, 11 runs: 2 to 3 s each on 4 vCPUs (AMD EPYC), summing to 25 s.", "Its runs, timed or not, include those on the perfect crystal, and the semilocal search for the defect's structures."]}}